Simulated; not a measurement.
{"formula": "Cr2ZrSbO8", "space_group": "Cmmm", "property": "magnetic ground state among collinear orders", "method": {"name": "r²SCAN+U (U = 1 eV on Cr)", "program": "dft", "known_error": "On oxides and halides with a U in our tests, it told rightly whether a magnet has a net moment or is an antiferromagnet in 158 of 184, missed measured ordered moments by 0.3 μB on average, and gave an order to 10 of 11 that really have none. Its competing phases and elements may have used any of our builds. Put on one zero, their energies agreed within 0.13 meV per atom in nine of ten, but about one magnetic run in fifty ended in another state."}, "notes": ["The moments are spins alone, and a site's is that within a sphere whose radius is about 0.4 of its atom's shortest bond.", "A label such as O1 counts that element's sites, in the structure's order.", "The values with spin–orbit coupling rest on a further run, with no atom moved and the spins started along c. All the others leave it out.", "The polarisation is averaged over about 0.1 eV."], "caution": "Some of these results are doubtful; see the notes after them.", "values": {"magnetic_order": "ferromagnetic", "kind_of_order_is_decided_in_this_method": true, "net_moment_μB_per_formula_unit": 5.0, "magnetisation_T": 0.44, "site_moments_μB": {"Cr": 2.21, "O1": -0.11, "O2": -0.06}, "spin_polarisation_at_fermi_level_percent": 100, "whole_band_gap_of_the_insulating_spin_eV": 3.25, "with_spin_orbit": {"sizes_of_spin_moments_μB": {"Cr": 2.21}, "net_spin_moment_μB_per_formula_unit": 5.0}, "without_it_on_the_same_k_points": {"sizes_of_spin_moments_μB": {"Cr": 2.21}, "net_spin_moment_μB_per_formula_unit": 5.0}, "list_of_orders": [{"order": "parallel spins", "energy_meV_per_magnetic_atom": 0}, {"order": "spins opposed in none of the Cr–Cr pairs at 3.11 Å and 1/4 at 4.61 Å", "energy_meV_per_magnetic_atom": 13.0}, {"order": "spins opposed in none of the Cr–Cr pairs at 3.11 Å and half at 4.61 Å", "energy_meV_per_magnetic_atom": 25}, {"order": "spins opposed in half of the Cr–Cr pairs at 3.11 Å and none at 4.61 Å", "energy_meV_per_magnetic_atom": 26}, {"order": "spins opposed in all of the Cr–Cr pairs at 3.11 Å and all at 4.61 Å", "energy_meV_per_magnetic_atom": 109}]}, "structure": {"cell": {"a": 6.519, "b": 6.518, "c": 6.215}, "sites": [["Cr", "4k", 0, 0, 0.25], ["Zr", "2b", 0.5, 0, 0], ["Sb", "2c", 0.5, 0, 0.5], ["O", "4g", 0.1821, 0, 0], ["O", "4h", 0.1932, 0, 0.5], ["O", "8n", 0, 0.2993, 0.2608]], "relaxed_in": "r²SCAN+U (U = 1 eV on Cr)", "starting_structure": "a calculated one from the Alexandria database"}, "ground_state": {"method": "r²SCAN+U", "program": "dft", "energy_above_hull_meV_per_atom": 90}, "notes_on_the_results": {"notes": ["By their coarse meshes of k-points, the list's energies can be several meV off.", "This is the lowest state found from 14 collinear starts. The list's distances and energies, per Cr, are from rougher runs with fewer k-points, on the structure relaxed from parallel spins. With the two compared states relaxed and with the full k-points, the best other state of short period (spins opposed in none of the pairs at 3.11 Å and half at 4.61 Å) lies 24 meV per Cr higher. An order that turns over less often, as with two layers up and two down, or unevenly, as with one spin in four, lies closer to parallel spins, at +11.9 meV per Cr with the full k-points, but isn't counted as the best other state. The list leaves out further states, from +41 up.", "The electrons with a U may settle in several states, and this is the lowest that a search found in this cell.", "The ground state's Fermi level lies about 0.6 eV below a gap of about 1.3 eV, with 1 hole between them for every 12 atoms. It is a half-metal, with its gap in the minority spin.", "The crystal comes out as a metal with its U, which suits insulators: a U favours moments, and an order of charges or orbitals that would open a gap can be missed."]}}